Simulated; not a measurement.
{"formula": "Ni2MnFe3(PO4)6", "space_group": "R3", "property": "magnetic ground state among collinear orders", "method": {"name": "r²SCAN+U (U = 2.4 eV on Ni, 1.7 eV on Mn and 2.5 eV on Fe)", "program": "dft", "known_error": "On oxides and halides with a U in our tests, it told rightly whether a magnet has a net moment or is an antiferromagnet in 158 of 184, missed measured ordered moments by 0.3 μB on average, and gave an order to 10 of 11 that really have none. Its competing phases and elements may have used any of our builds. Put on one zero, their energies agreed within 0.13 meV per atom in nine of ten, but about one magnetic run in fifty ended in another state."}, "notes": ["The moments are spins alone, and a site's is that within a sphere whose radius is about 0.4 of its atom's shortest bond.", "A label such as Ni1 counts that element's sites, in the structure's order.", "The polarisation is averaged over about 0.1 eV.", "Moments that are too large can reverse the polarisation's sign, as they do in iron."], "caution": "Some of these results are doubtful; see the notes after them.", "values": {"magnetic_order": "ferromagnetic", "kind_of_order_is_decided_in_this_method": false, "net_moment_μB_per_formula_unit": 21.22, "magnetisation_T": 0.58, "site_moments_μB": {"Ni1": 1.74, "Ni2": 1.77, "Mn": 2.58, "Fe1": 4.0, "Fe2": 3.94, "Fe3": 3.87, "O1": 0.06, "O2": 0.05, "O3": 0.07, "O4": 0.04, "O5": 0.08, "O6": 0.03, "O7": 0.08}, "spin_polarisation_at_fermi_level_percent": 58, "list_of_orders": [{"order": "parallel spins", "energy_meV_per_magnetic_atom": 0}, {"order": "spins opposed in all of the Fe2–Ni2 pairs at 2.89 Å, none of the Mn–Ni2 pairs at 2.89 Å and none of the Fe1–Fe2 pairs at 4.34 Å", "energy_meV_per_magnetic_atom": 1.6}, {"order": "spins opposed in all of the Fe2–Ni2 pairs at 2.89 Å, all of the Mn–Ni2 pairs at 2.89 Å and none of the Fe1–Fe2 pairs at 4.34 Å", "energy_meV_per_magnetic_atom": 2.2}, {"order": "Mn opposed to Ni and Fe (spins opposed in none of the Fe2–Ni2 pairs at 2.89 Å, all of the Mn–Ni2 pairs at 2.89 Å and none of the Fe1–Fe2 pairs at 4.34 Å)", "energy_meV_per_magnetic_atom": 2.5}, {"order": "Fe opposed to Ni and Mn (spins opposed in all of the Fe2–Ni2 pairs at 2.89 Å, none of the Mn–Ni2 pairs at 2.89 Å and none of the Fe1–Fe2 pairs at 4.34 Å)", "energy_meV_per_magnetic_atom": 12.0}, {"order": "Mn and Fe opposed to Ni (spins opposed in all of the Fe2–Ni2 pairs at 2.89 Å, all of the Mn–Ni2 pairs at 2.89 Å and none of the Fe1–Fe2 pairs at 4.34 Å)", "energy_meV_per_magnetic_atom": 12.4}]}, "structure": {"cell": {"a": 8.494, "c": 20.308}, "sites": [["Ni", "3a", 0, 0, -0.0004], ["Ni", "3a", 0, 0, 0.4993], ["Mn", "3a", 0, 0, 0.6416], ["Fe", "3a", 0, 0, 0.1434], ["Fe", "3a", 0, 0, 0.3572], ["Fe", "3a", 0, 0, 0.8561], ["P", "9b", 0.002, 0.293, 0.7491], ["P", "9b", 0.0015, 0.7038, 0.2513], ["O", "9b", 0.0024, 0.8018, 0.189], ["O", "9b", 0.0028, 0.8029, 0.3132], ["O", "9b", 0.0184, 0.2039, 0.8113], ["O", "9b", 0.0089, 0.831, 0.9255], ["O", "9b", 0.0238, 0.1874, 0.4256], ["O", "9b", 0.1478, 0.4746, 0.3539], ["O", "9b", 0.168, 0.484, 0.739], ["O", "9b", 0.1743, 0.6832, 0.244]], "relaxed_in": "r²SCAN+U (U = 2.4 eV on Ni, 1.7 eV on Mn and 2.5 eV on Fe)", "starting_structure": "a calculated one from the Materials Project"}, "ground_state": {"method": "r²SCAN+U", "program": "dft", "energy_above_hull_meV_per_atom": 45}, "notes_on_the_results": {"notes": ["By their coarse meshes of k-points, the list's energies can be several meV off.", "The magnetic order is undecided, since the lowest states are too close to rank with confidence. One of them has a net moment of 17.2 μB per formula unit, and the values are for another.", "This is the lowest state found from 54 collinear starts. The list's distances and energies, per Ni or Mn or Fe atom, are from rougher runs with fewer k-points, on the structure relaxed from parallel spins. The list leaves out further states, from +4.3 up.", "By our own fit to the orders' energies, the couplings compete. So a non-collinear order, which this search leaves out, may be lower.", "The electrons with a U may settle in several states, and this is the lowest that a search found in this cell.", "The ground state's Fermi level lies about 0.1 eV below a gap of about 1.7 eV, with 1 hole between them for every 36 atoms. A functional without exact exchange, or a high symmetry, can spread out a carrier that the real crystal traps. It isn't a half-metal: the minority spin has a gap of 2.54 eV, but the Fermi level lies 0.06 eV below it.", "The crystal comes out as a metal with its U, which suits insulators: a U favours moments, and an order of charges or orbitals that would open a gap can be missed."]}}